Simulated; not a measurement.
{"subject": "A step of wet etching: the Si–N bond of Si(OH)₃–NHSi(NH₂)₃, attacked in water by water, helped by H₃PO₄, with 3 further water molecules", "context": "The cluster is a free molecule that stands for one site of silicon nitride, with no lattice to hold it. The etchant is met in hot phosphoric acid. Clusters and etchants are crossed systematically, so this needn't be a workable etch, and one step's rate isn't a film's etch rate.", "cluster_smiles": "N[Si](N)(N)[NH:2][Si:1](O)(O)O", "etchant_smiles": "[OH2:3].OP(O)(O)=O", "numbered_atoms": "1 is the centre, 2 leaves it, and 3 or an atom like it attacks. Protons on N, O, S and halogens are free to move, so the names are of the starting forms.", "total_charge": 0, "method": {"search": "A learned potential (OrbMol-v2), with a correction for the solvent that we fitted to DFT, searched at random for the complexes, intermediates and saddles, with protons passing directly or by way of the other molecules. It kept only paths on which the named etchant breaks the named bond, though a water may bind the centre too, and which leave the cluster's other bonds whole. So an attack by another of the molecules, on another bond or on a capping group may be faster. Most of that search ran on a quicker network that we taught to copy the potential, which then refined the lowest. All structures are closed shells, so no path by way of radicals, or of the solid's own electrons and holes, was searched.", "structures_and_vibrations": "B3LYP-D4 in PySCF, in a C-PCM continuum of water with SMD's radii (but at least 2 Å for metals), then converged the lowest candidates, followed each saddle downhill to both its ends by relaxations in short steps, and gave the vibrations, by differences of its forces. Its basis is def2-SVP on H to F, and def2-TZVP on heavier atoms without the main groups' f functions, with diffuse functions on N, chalcogens and halogens. Every structure, vibration and energy here is from DFT or beyond. ", "energies": "Final energies are single points by PySCF, in the def2-TZVPD basis with density fitting, in SMD's continuum of water at 25 °C, with SMD18's radii for Br and I and at least 2 Å for each metal. Elements past Kr have def2's scalar-relativistic core potentials, and there is no other relativity, no spin–orbit coupling and no counterpoise correction. The second continuum is C-PCM, with 1.2 times the van der Waals radii (1.32 Å for H, and at least 2.4 Å for metals) and no surface tensions. The values in a vacuum are on the same structures. There most ions with two or more negative charges don't bind their last electrons, which only the basis holds in. CCSD(T) is a composite estimate of its basis limit in a vacuum, with ωB97M-V's solvation energy added: Hartree–Fock in quadruple zeta, MP2's correlation extrapolated from triple and quadruple zeta (both by PySCF), and Psi4's DLPNO-CCSD(T) less its local MP2 in triple zeta, with its normal cut-offs, but for a tight one on pairs and looser ones on triples. The bases are jun-cc-pV(n+d)Z for H, B to F and Al to Cl, cc-pwCVnZ for the d block, and aug-cc-pwCVnZ less its highest diffuse shell for the heavier p block, with core potentials from Cu on. The d block's outer cores and the heavier p block's d shells are correlated, and other cores are frozen. On 14 small reactions of ours, the local approximation was 0.014 eV (0.6% of their mean size) from canonical CCSD(T) on average, and at most 0.04 eV (3%), and bound every complex a little too weakly.", "charges_and_bond_orders": "Charges, Wiberg's bond orders (both in intrinsic atomic orbitals) and frontier levels are ωB97M-V's in SMD. Atoms are numbered by their lines in that point's own structure, and angles are in degrees.", "free_energies": "A free energy adds to each method's energy the zero-point and thermal terms of a rigid rotor and harmonic oscillator, with Grimme's free-rotor entropy for soft modes, at 1 mol/L. Each state is the lowest arrangement that was found for it, with no symmetry number or entropy of conformers, so values are for one bond. Changes of conformer and of hydrogen bonds, the moves of protons away from an intermediate's centre or within the reactants' and products' complexes, and a metal's uptake of water are all taken to be fast.", "barriers_and_rates": "The barrier is the largest rise in free energy along the path, from the separate reactants, their complex, or any intermediate that is reached before that rise's top. B3LYP-D4, with estimated thermal terms, judges which minima off the path are so reached. But where such a minimum seemed deep enough to raise the barrier, and its way in lay within about 30 kJ/mol of that top, ωB97M-V at 25 °C settles it for all methods. Every method's barrier is along the path that is lowest by ωB97M-V, which needn't be its own lowest. Rates are Eyring's, with no tunnelling or recrossing. The continuum is that of pure water at 25 °C at every temperature, which is a rough stand-in for a hot or concentrated bath, and its own entropy is counted in the energy. Bringing molecules together costs a gas's entropy here, so a barrier from the separate reactants probably grows too fast with temperature, by roughly 15 kJ/mol in 100 K, and these rates give no reliable activation energy."}, "known_errors": "These calculations missed their check against measurements, in every method. On 31 measured rates of molecules in water, ωB97M-V's barriers are 13 kJ/mol (17%) off on average, which is over a hundredfold in rate. It orders 49 of 53 clearly different pairs of molecules' rates rightly, but its differences are about as far off as the measured ones are large. Against 19 etch rates of Si, Ge and their compounds, each taken as one site's barrier, it's 27 kJ/mol (30%) off, and orders only 16 of 21 clear pairs rightly, so it doesn't predict selectivities. Its 22 activation energies are 30 kJ/mol (51%) too low on average. No molecule tested an oxidation, fluoride's attack on Si, or any bond of Si or Ge but Si–O, and nothing tested HfO₂, ZrO₂, a low-k film or any III–V compound but AlN. For Si–N bonds, ωB97M-V's barriers are 38 kJ/mol (40%) too low on average against six etch rates of silicon nitride, and they wrongly make it faster than silica in dilute HF. Water's own path also runs in such a bath, so a barrier above water's doesn't mean that this etchant slows the step. In our own tests, three new searches in place of the one, with an earlier and less thorough way of following them up, moved 102 barriers by 4 kJ/mol (6%) on average, 13 of them by over 10, and by at most 26. Converging and vibrating the structures again in a triple-zeta basis on every atom moved 21 smaller cases' barriers by 1.2 kJ/mol (1.4%) on average, and by at most 4. The forces leave out the grid's response. Adding it, on a finer grid, moved 34 structures' free energies by 0.3 kJ/mol on average (0.4% of a typical barrier), and by at most 3.", "separate_reactants": {"about": "The zero of every level is the cluster alone at 1 mol/L, and the etchant together with its waters at 1 mol/L, each in the continuum.", "cluster": {"centre": "Si6", "centre's_charge": 1.9, "centre's_neighbours": [{"atoms": "Si6–N5", "group": "NH(Si), which leaves", "length_ang": 1.709, "bond_order": 0.78, "charge": -1.22, "hydrogen_bonds_accepted": 0}, {"atoms": "Si6–O7", "group": "OH", "length_ang": 1.647, "bond_order": 0.73, "charge": -0.92, "hydrogen_bonds_accepted": 0, "angle_from_the_leaving_atom": 115}, {"atoms": "Si6–O8", "group": "OH", "length_ang": 1.648, "bond_order": 0.73, "charge": -0.92, "hydrogen_bonds_accepted": 0, "angle_from_the_leaving_atom": 113}, {"atoms": "Si6–O9", "group": "OH", "length_ang": 1.64, "bond_order": 0.75, "charge": -0.95, "hydrogen_bonds_accepted": 0, "angle_from_the_leaving_atom": 107}], "highest_filled_eV": -9.417, "lowest_empty_eV": 0.609}, "etchant_with_its_waters": {"molecules": "H₃PO₄ + 4 H₂O", "highest_filled_eV": -11.133}}, "mechanism": "associative: the centre takes a new group, and the bond breaks afterwards", "lowest_path_found": [{"point": "the reactants' complex", "molecules": "Si₂H₁₁N₄O₃⁺ + H₂PO₄⁻ + 4 H₂O", "free_energy_at_25_C_kJ_per_mol": {"ωB97M-V": -24.3, "PBE0-D3(BJ)": -33.8, "r²SCAN-D4": -32.6, "LC-ωPBE-D3(BJ)": -29.1, "ωB97M-V in C-PCM": -18.3}, "energy_without_thermal_terms_by_ωB97M-V_kJ_per_mol": -99.3, "centre": "Si6", "centre's_charge": 1.9, "centre's_neighbours": [{"atoms": "Si6–N5", "group": "NH(Si), which leaves", "length_ang": 1.726, "bond_order": 0.72, "charge": -1.21, "hydrogen_bonds_accepted": 0}, {"atoms": "Si6–O7", "group": "OH", "length_ang": 1.631, "bond_order": 0.78, "charge": -0.95, "hydrogen_bonds_accepted": 0, "angle_from_the_leaving_atom": 107}, {"atoms": "Si6–O8", "group": "OH", "length_ang": 1.635, "bond_order": 0.76, "charge": -0.94, "hydrogen_bonds_accepted": 0, "angle_from_the_leaving_atom": 109}, {"atoms": "Si6–O9", "group": "OH", "length_ang": 1.645, "bond_order": 0.74, "charge": -0.92, "hydrogen_bonds_accepted": 0, "angle_from_the_leaving_atom": 115}]}, {"point": "saddle 1", "what": "Between the two ends of its descents, Si6–O17 forms.", "unstable_mode_per_cm": "122i", "that_mode_mostly_changes": ["Si6–O17"], "free_energy_at_25_C_kJ_per_mol": {"ωB97M-V": 23.6, "PBE0-D3(BJ)": 25.3, "r²SCAN-D4": 21.8, "LC-ωPBE-D3(BJ)": 22.2, "ωB97M-V in C-PCM": 27.1}, "energy_without_thermal_terms_by_ωB97M-V_kJ_per_mol": -48.6, "centre": "Si6", "centre's_charge": 1.85, "centre's_neighbours": [{"atoms": "Si6–N5", "group": "NH(Si), which leaves", "length_ang": 1.726, "bond_order": 0.72, "charge": -1.2, "hydrogen_bonds_accepted": 0}, {"atoms": "Si6–O7", "group": "OH", "length_ang": 1.645, "bond_order": 0.76, "charge": -0.93, "hydrogen_bonds_accepted": 0, "angle_from_the_leaving_atom": 121}, {"atoms": "Si6–O8", "group": "OH", "length_ang": 1.662, "bond_order": 0.72, "charge": -0.92, "hydrogen_bonds_accepted": 0, "angle_from_the_leaving_atom": 117}, {"atoms": "Si6–O9", "group": "OH", "length_ang": 1.693, "bond_order": 0.65, "charge": -0.93, "hydrogen_bonds_accepted": 0, "angle_from_the_leaving_atom": 95}, {"atoms": "Si6–O17", "group": "OH₂", "length_ang": 2.307, "bond_order": 0.21, "charge": -0.76, "hydrogen_bonds_accepted": 0, "angle_from_the_leaving_atom": 80}]}, {"point": "intermediate 1", "what": "an adduct", "molecules": "Si₂H₁₃N₄O₄⁺ + H₂PO₄⁻ + 3 H₂O", "free_energy_at_25_C_kJ_per_mol": {"ωB97M-V": 19.9, "PBE0-D3(BJ)": 20.4, "r²SCAN-D4": 16.8, "LC-ωPBE-D3(BJ)": 16.2, "ωB97M-V in C-PCM": 23.8}, "energy_without_thermal_terms_by_ωB97M-V_kJ_per_mol": -54.7, "centre": "Si6", "centre's_charge": 1.83, "centre's_neighbours": [{"atoms": "Si6–N5", "group": "NH(Si), which leaves", "length_ang": 1.74, "bond_order": 0.71, "charge": -1.19, "hydrogen_bonds_accepted": 0}, {"atoms": "Si6–O7", "group": "OH", "length_ang": 1.666, "bond_order": 0.73, "charge": -0.93, "hydrogen_bonds_accepted": 0, "angle_from_the_leaving_atom": 122}, {"atoms": "Si6–O8", "group": "OH", "length_ang": 1.676, "bond_order": 0.7, "charge": -0.92, "hydrogen_bonds_accepted": 0, "angle_from_the_leaving_atom": 120}, {"atoms": "Si6–O9", "group": "OH", "length_ang": 1.731, "bond_order": 0.59, "charge": -0.94, "hydrogen_bonds_accepted": 0, "angle_from_the_leaving_atom": 91}, {"atoms": "Si6–O17", "group": "OH₂", "length_ang": 1.99, "bond_order": 0.35, "charge": -0.72, "hydrogen_bonds_accepted": 0, "angle_from_the_leaving_atom": 85}]}, {"point": "saddle 2", "what": "Between the two ends of its descents, H35 moves from O9 to O10.", "unstable_mode_per_cm": "369i", "that_mode_mostly_changes": ["O9–H35", "O10–H35"], "free_energy_at_25_C_kJ_per_mol": {"ωB97M-V": 35.6, "PBE0-D3(BJ)": 28.5, "r²SCAN-D4": 22.6, "LC-ωPBE-D3(BJ)": 25.7, "ωB97M-V in C-PCM": 46.6}, "energy_without_thermal_terms_by_ωB97M-V_kJ_per_mol": -30.7, "note": "By ωB97M-V, with the thermal terms, it lies under a neighbouring minimum, and so is no barrier from that side.", "centre": "Si6", "centre's_charge": 1.83, "centre's_neighbours": [{"atoms": "Si6–N5", "group": "NH(Si), which leaves", "length_ang": 1.749, "bond_order": 0.7, "charge": -1.19, "hydrogen_bonds_accepted": 0}, {"atoms": "Si6–O7", "group": "OH", "length_ang": 1.709, "bond_order": 0.64, "charge": -0.87, "hydrogen_bonds_accepted": 1, "angle_from_the_leaving_atom": 121}, {"atoms": "Si6–O8", "group": "OH", "length_ang": 1.684, "bond_order": 0.7, "charge": -0.92, "hydrogen_bonds_accepted": 0, "angle_from_the_leaving_atom": 122}, {"atoms": "Si6–O9", "group": "OH", "length_ang": 1.844, "bond_order": 0.47, "charge": -0.81, "hydrogen_bonds_accepted": 1, "angle_from_the_leaving_atom": 88}, {"atoms": "Si6–O16", "group": "OH", "length_ang": 1.754, "bond_order": 0.57, "charge": -0.93, "hydrogen_bonds_accepted": 1, "angle_from_the_leaving_atom": 90}], "other_changing_bonds": [{"atoms": "O9–H35", "length_ang": 1.284, "bond_order": 0.36}, {"atoms": "O10–H35", "length_ang": 1.144, "bond_order": 0.49}]}, {"point": "intermediate 2", "what": "an adduct", "molecules": "Si₂H₁₂N₄O₄ + H₂PO₄⁻ + H₃O⁺ + 2 H₂O", "free_energy_at_25_C_kJ_per_mol": {"ωB97M-V": 39.4, "PBE0-D3(BJ)": 32.2, "r²SCAN-D4": 26.5, "LC-ωPBE-D3(BJ)": 29.7, "ωB97M-V in C-PCM": 50.4}, "energy_without_thermal_terms_by_ωB97M-V_kJ_per_mol": -30.4, "centre": "Si6", "centre's_charge": 1.83, "centre's_neighbours": [{"atoms": "Si6–N5", "group": "NH(Si), which leaves", "length_ang": 1.753, "bond_order": 0.7, "charge": -1.19, "hydrogen_bonds_accepted": 0}, {"atoms": "Si6–O7", "group": "OH", "length_ang": 1.715, "bond_order": 0.63, "charge": -0.87, "hydrogen_bonds_accepted": 1, "angle_from_the_leaving_atom": 121}, {"atoms": "Si6–O8", "group": "OH", "length_ang": 1.688, "bond_order": 0.7, "charge": -0.92, "hydrogen_bonds_accepted": 0, "angle_from_the_leaving_atom": 123}, {"atoms": "Si6–O9", "group": "OH", "length_ang": 1.816, "bond_order": 0.5, "charge": -0.85, "hydrogen_bonds_accepted": 1, "angle_from_the_leaving_atom": 88}, {"atoms": "Si6–O16", "group": "OH", "length_ang": 1.763, "bond_order": 0.56, "charge": -0.93, "hydrogen_bonds_accepted": 1, "angle_from_the_leaving_atom": 89}], "imaginary_modes_counted_as_real_per_cm": ["10i"]}, {"point": "saddle 3", "what": "Between the two ends of its descents, H32 moves from O13 to N5.", "unstable_mode_per_cm": "760i", "that_mode_mostly_changes": ["N5–H32", "O13–H32"], "free_energy_at_25_C_kJ_per_mol": {"ωB97M-V": 41.4, "PBE0-D3(BJ)": 33.8, "r²SCAN-D4": 27.5, "LC-ωPBE-D3(BJ)": 31.4, "ωB97M-V in C-PCM": 44.1}, "energy_without_thermal_terms_by_ωB97M-V_kJ_per_mol": -26.6, "centre": "Si6", "centre's_charge": 1.84, "centre's_neighbours": [{"atoms": "Si6–N5", "group": "NH(Si), which leaves", "length_ang": 1.824, "bond_order": 0.58, "charge": -1.1, "hydrogen_bonds_accepted": 1}, {"atoms": "Si6–O7", "group": "OH", "length_ang": 1.763, "bond_order": 0.56, "charge": -0.91, "hydrogen_bonds_accepted": 1, "angle_from_the_leaving_atom": 91}, {"atoms": "Si6–O8", "group": "OH", "length_ang": 1.711, "bond_order": 0.64, "charge": -0.86, "hydrogen_bonds_accepted": 1, "angle_from_the_leaving_atom": 117}, {"atoms": "Si6–O9", "group": "OH", "length_ang": 1.757, "bond_order": 0.57, "charge": -0.93, "hydrogen_bonds_accepted": 1, "angle_from_the_leaving_atom": 88}, {"atoms": "Si6–O16", "group": "OH", "length_ang": 1.684, "bond_order": 0.72, "charge": -0.91, "hydrogen_bonds_accepted": 0, "angle_from_the_leaving_atom": 118}], "other_changing_bonds": [{"atoms": "N5–H32", "length_ang": 1.36, "bond_order": 0.35}, {"atoms": "O13–H32", "length_ang": 1.154, "bond_order": 0.48}]}, {"point": "intermediate 3", "what": "an adduct", "molecules": "Si₂H₁₃N₄O₄⁺ + H₂PO₄⁻ + 3 H₂O", "free_energy_at_25_C_kJ_per_mol": {"ωB97M-V": 12.1, "PBE0-D3(BJ)": 12.5, "r²SCAN-D4": 9.1, "LC-ωPBE-D3(BJ)": 7.5, "ωB97M-V in C-PCM": 29.3}, "energy_without_thermal_terms_by_ωB97M-V_kJ_per_mol": -72.3, "centre": "Si6", "centre's_charge": 1.86, "centre's_neighbours": [{"atoms": "Si6–N5", "group": "NH₂(Si), which leaves", "length_ang": 2.066, "bond_order": 0.36, "charge": -0.95, "hydrogen_bonds_accepted": 0}, {"atoms": "Si6–O7", "group": "OH", "length_ang": 1.671, "bond_order": 0.71, "charge": -0.91, "hydrogen_bonds_accepted": 1, "angle_from_the_leaving_atom": 84}, {"atoms": "Si6–O8", "group": "OH", "length_ang": 1.677, "bond_order": 0.69, "charge": -0.89, "hydrogen_bonds_accepted": 1, "angle_from_the_leaving_atom": 84}, {"atoms": "Si6–O9", "group": "OH", "length_ang": 1.719, "bond_order": 0.65, "charge": -0.94, "hydrogen_bonds_accepted": 0, "angle_from_the_leaving_atom": 177}, {"atoms": "Si6–O17", "group": "OH", "length_ang": 1.685, "bond_order": 0.66, "charge": -0.88, "hydrogen_bonds_accepted": 2, "angle_from_the_leaving_atom": 85}]}, {"point": "saddle 4", "what": "Between the two ends of its descents, Si6–N5 breaks and H29 moves from O10 to N3.", "unstable_mode_per_cm": "156i", "that_mode_mostly_changes": ["N5–Si6"], "free_energy_at_25_C_kJ_per_mol": {"ωB97M-V": 27.1, "PBE0-D3(BJ)": 16.5, "r²SCAN-D4": 10.3, "LC-ωPBE-D3(BJ)": 23.7, "ωB97M-V in C-PCM": 33.7}, "energy_without_thermal_terms_by_ωB97M-V_kJ_per_mol": -52.5, "centre": "Si6", "centre's_charge": 1.87, "centre's_neighbours": [{"atoms": "Si6–N5", "group": "NH₂(Si), which leaves", "length_ang": 2.361, "bond_order": 0.23, "charge": -0.98, "hydrogen_bonds_accepted": 0}, {"atoms": "Si6–O7", "group": "OH", "length_ang": 1.652, "bond_order": 0.72, "charge": -0.88, "hydrogen_bonds_accepted": 1, "angle_from_the_leaving_atom": 85}, {"atoms": "Si6–O8", "group": "OH", "length_ang": 1.647, "bond_order": 0.74, "charge": -0.93, "hydrogen_bonds_accepted": 1, "angle_from_the_leaving_atom": 81}, {"atoms": "Si6–O9", "group": "OH", "length_ang": 1.66, "bond_order": 0.73, "charge": -0.92, "hydrogen_bonds_accepted": 0, "angle_from_the_leaving_atom": 79}, {"atoms": "Si6–O17", "group": "OH", "length_ang": 1.714, "bond_order": 0.63, "charge": -0.88, "hydrogen_bonds_accepted": 1, "angle_from_the_leaving_atom": 178}], "other_changing_bonds": [{"atoms": "N3–H29", "length_ang": 1.589, "bond_order": 0.21}, {"atoms": "O10–H29", "length_ang": 1.048, "bond_order": 0.62}]}, {"point": "the products' complex", "molecules": "SiH₉N₄⁺ + SiH₄O₄ + H₂PO₄⁻ + 3 H₂O", "free_energy_at_25_C_kJ_per_mol": {"ωB97M-V": -43.2, "PBE0-D3(BJ)": -52.4, "r²SCAN-D4": -55.4, "LC-ωPBE-D3(BJ)": -47.0, "ωB97M-V in C-PCM": -39.4}, "energy_without_thermal_terms_by_ωB97M-V_kJ_per_mol": -118.8, "centre": "Si6", "centre's_charge": 1.93, "centre's_neighbours": [{"atoms": "Si6–N5", "group": "NH₂(Si), which leaves", "length_ang": 3.925, "bond_order": 0, "charge": -1.0, "hydrogen_bonds_accepted": 1}, {"atoms": "Si6–O7", "group": "OH", "length_ang": 1.642, "bond_order": 0.73, "charge": -0.91, "hydrogen_bonds_accepted": 1}, {"atoms": "Si6–O8", "group": "OH", "length_ang": 1.632, "bond_order": 0.76, "charge": -0.94, "hydrogen_bonds_accepted": 1}, {"atoms": "Si6–O9", "group": "OH", "length_ang": 1.625, "bond_order": 0.78, "charge": -0.95, "hydrogen_bonds_accepted": 0}, {"atoms": "Si6–O10", "group": "OH", "length_ang": 1.642, "bond_order": 0.74, "charge": -0.92, "hydrogen_bonds_accepted": 0}]}], "barrier": {"at_25_C_kJ_per_mol": {"ωB97M-V": 65.7, "PBE0-D3(BJ)": 67.7, "r²SCAN-D4": 60.1, "LC-ωPBE-D3(BJ)": 60.5, "ωB97M-V in C-PCM": 68.8}, "range_over_the_methods_kJ_per_mol": 8.7, "that_range_as_percent_of_ωB97M-V's_barrier": 13, "by_ωB97M-V_it_runs": "from the reactants' complex to saddle 3", "its_parts_by_ωB97M-V_kJ_per_mol": {"energy_in_a_vacuum": 19.3, "the_continuum": 53.5, "zero_point_energy": -10.5, "thermal_enthalpy": -1.7, "minus_T_times_entropy": 5.2}, "the_same_rise_by_the_structures'_B3LYP-D4_kJ_per_mol": 82.9}, "rates": [{"celsius": 25, "barrier_by_ωB97M-V_kJ_per_mol": 65.7, "log10_of_the_rate_per_second_with_1_mol_per_L_of_etchant": {"ωB97M-V": 1.3, "PBE0-D3(BJ)": 0.9, "r²SCAN-D4": 2.3, "LC-ωPBE-D3(BJ)": 2.2, "ωB97M-V in C-PCM": 0.7}, "log10_of_the_dilute_rate_constant_from_the_separate_reactants_by_ωB97M-V_L_per_mol_s": 5.5}, {"celsius": 80, "barrier_by_ωB97M-V_kJ_per_mol": 66.5, "log10_of_the_rate_per_second_with_1_mol_per_L_of_etchant": {"ωB97M-V": 3.0, "PBE0-D3(BJ)": 2.7, "r²SCAN-D4": 3.9, "LC-ωPBE-D3(BJ)": 3.8, "ωB97M-V in C-PCM": 2.7}}, {"celsius": 160, "barrier_by_ωB97M-V_kJ_per_mol": 70.8, "log10_of_the_rate_per_second_with_1_mol_per_L_of_etchant": {"ωB97M-V": 4.4, "PBE0-D3(BJ)": 4.6, "r²SCAN-D4": 5.5, "LC-ωPBE-D3(BJ)": 5.4, "ωB97M-V in C-PCM": 3.5}}], "another_path": {"mechanism": "associative: the centre takes a new group, and the bond breaks afterwards", "points": ["the reactants' complex", {"point": "saddle 5", "what": "Between the two ends of its descents, Si6–O17 forms.", "unstable_mode_per_cm": "163i", "that_mode_mostly_changes": ["Si6–O17"], "free_energy_at_25_C_kJ_per_mol": {"ωB97M-V": 45.9, "PBE0-D3(BJ)": 43.5, "r²SCAN-D4": 39.1, "LC-ωPBE-D3(BJ)": 44.7, "ωB97M-V in C-PCM": 58.8}, "energy_without_thermal_terms_by_ωB97M-V_kJ_per_mol": -37.8, "centre": "Si6", "centre's_charge": 1.88, "centre's_neighbours": [{"atoms": "Si6–N5", "group": "NH₂(Si), which leaves", "length_ang": 1.886, "bond_order": 0.51, "charge": -0.95, "hydrogen_bonds_accepted": 0}, {"atoms": "Si6–O7", "group": "OH", "length_ang": 1.629, "bond_order": 0.76, "charge": -0.89, "hydrogen_bonds_accepted": 1, "angle_from_the_leaving_atom": 96}, {"atoms": "Si6–O8", "group": "OH", "length_ang": 1.635, "bond_order": 0.78, "charge": -0.9, "hydrogen_bonds_accepted": 0, "angle_from_the_leaving_atom": 93}, {"atoms": "Si6–O9", "group": "OH", "length_ang": 1.627, "bond_order": 0.76, "charge": -0.9, "hydrogen_bonds_accepted": 1, "angle_from_the_leaving_atom": 101}, {"atoms": "Si6–O17", "group": "OH₂", "length_ang": 2.302, "bond_order": 0.22, "charge": -0.75, "hydrogen_bonds_accepted": 0, "angle_from_the_leaving_atom": 176}]}, {"point": "intermediate 4", "what": "an adduct", "molecules": "Si₂H₁₃N₄O₄⁺ + H₂PO₄⁻ + 3 H₂O", "free_energy_at_25_C_kJ_per_mol": {"ωB97M-V": 22.2, "PBE0-D3(BJ)": 15.9, "r²SCAN-D4": 11.4, "LC-ωPBE-D3(BJ)": 17.1, "ωB97M-V in C-PCM": 30.6}, "energy_without_thermal_terms_by_ωB97M-V_kJ_per_mol": -59.4, "centre": "Si6", "centre's_charge": 1.85, "centre's_neighbours": [{"atoms": "Si6–N5", "group": "NH₂(Si), which leaves", "length_ang": 1.989, "bond_order": 0.43, "charge": -0.95, "hydrogen_bonds_accepted": 0}, {"atoms": "Si6–O7", "group": "OH", "length_ang": 1.66, "bond_order": 0.71, "charge": -0.89, "hydrogen_bonds_accepted": 1, "angle_from_the_leaving_atom": 92}, {"atoms": "Si6–O8", "group": "OH", "length_ang": 1.65, "bond_order": 0.74, "charge": -0.92, "hydrogen_bonds_accepted": 1, "angle_from_the_leaving_atom": 88}, {"atoms": "Si6–O9", "group": "OH", "length_ang": 1.661, "bond_order": 0.73, "charge": -0.92, "hydrogen_bonds_accepted": 0, "angle_from_the_leaving_atom": 87}, {"atoms": "Si6–O17", "group": "OH₂", "length_ang": 1.852, "bond_order": 0.46, "charge": -0.73, "hydrogen_bonds_accepted": 0, "angle_from_the_leaving_atom": 177}]}, {"point": "saddle 6", "what": "Between the two ends of its descents, H36 moves from O17 to O15.", "unstable_mode_per_cm": "678i", "that_mode_mostly_changes": ["O17–H36", "O15–H36"], "free_energy_at_25_C_kJ_per_mol": {"ωB97M-V": 16.2, "PBE0-D3(BJ)": 7.9, "r²SCAN-D4": 1.7, "LC-ωPBE-D3(BJ)": 9.9, "ωB97M-V in C-PCM": 19.3}, "energy_without_thermal_terms_by_ωB97M-V_kJ_per_mol": -56.3, "note": "By ωB97M-V, with the thermal terms, it lies under a neighbouring minimum, and so is no barrier from that side.", "centre": "Si6", "centre's_charge": 1.85, "centre's_neighbours": [{"atoms": "Si6–N5", "group": "NH₂(Si), which leaves", "length_ang": 2.032, "bond_order": 0.4, "charge": -0.95, "hydrogen_bonds_accepted": 0}, {"atoms": "Si6–O7", "group": "OH", "length_ang": 1.667, "bond_order": 0.7, "charge": -0.89, "hydrogen_bonds_accepted": 1, "angle_from_the_leaving_atom": 90}, {"atoms": "Si6–O8", "group": "OH", "length_ang": 1.658, "bond_order": 0.72, "charge": -0.92, "hydrogen_bonds_accepted": 1, "angle_from_the_leaving_atom": 86}, {"atoms": "Si6–O9", "group": "OH", "length_ang": 1.669, "bond_order": 0.71, "charge": -0.92, "hydrogen_bonds_accepted": 0, "angle_from_the_leaving_atom": 85}, {"atoms": "Si6–O17", "group": "OH", "length_ang": 1.787, "bond_order": 0.53, "charge": -0.8, "hydrogen_bonds_accepted": 1, "angle_from_the_leaving_atom": 178}], "other_changing_bonds": [{"atoms": "O15–H36", "length_ang": 1.202, "bond_order": 0.43}, {"atoms": "O17–H36", "length_ang": 1.211, "bond_order": 0.41}]}, "intermediate 3", "saddle 4", "the products' complex"], "barrier_at_25_C_kJ_per_mol": {"ωB97M-V": 70.2, "PBE0-D3(BJ)": 77.3, "r²SCAN-D4": 71.7, "LC-ωPBE-D3(BJ)": 73.9, "ωB97M-V in C-PCM": 77.1}}, "net_reaction": {"about": "That bond's reaction with the neutral reagent, between separate molecules in the continuum with no explicit water, each at 1 mol/L but for water, which is pure. Against eight measured equilibria, ωB97M-V's net reactions are 28 kJ/mol (109%) too favourable for the four in which HF replaces a borate's OH, and 6 (47%) off on average for the rest.", "smiles": "N[Si](N)(N)N[Si](O)(O)O + O >> N[Si](N)(N)N + O[Si](O)(O)O", "free_energy_at_25_C_kJ_per_mol": {"ωB97M-V": -32.6, "PBE0-D3(BJ)": -25.2, "r²SCAN-D4": -31.7, "LC-ωPBE-D3(BJ)": -26.3, "CCSD(T)": -32.7, "ωB97M-V in C-PCM": -38.9}, "energy_without_thermal_terms_by_ωB97M-V_kJ_per_mol": -9.2}, "other_saddles_or_held_points": {"about": "These are the structures' own B3LYP-D4 energies, with no thermal terms, above the reactants' complex. None is on the paths above.", "list": [{"between": ["the reactants' complex", "an adduct"], "is_a_saddle": true, "energy_kJ_per_mol": 83.0, "changing_bonds_ang": ["Si–O 2.29"]}, {"between": ["intermediate 3", "an adduct"], "is_a_saddle": true, "energy_kJ_per_mol": 84.6, "changing_bonds_ang": ["O–H 1.24", "O–H 1.18", "O–H 1.48", "O–H 1.04"]}]}, "starts_in_the_search": 10296, "series": ["Si(OH)₃ bound to N, in which what changes is the group that leaves", "Si(OH)₃–NHSi(NH₂)₃ with each etchant"], "structures_ang": {"the separate cluster": ["N 1.763 0.544 -0.023", "Si 0.599 -0.499 -0.801", "N 1.104 -2.065 -0.318", "N 0.440 -0.569 -2.503", "N -0.921 0.136 -0.244", "Si -1.335 0.807 1.272", "O -2.406 -0.082 2.153", "O -2.198 2.204 1.144", "O 0.063 1.005 2.107", "H 2.720 0.196 0.034", "H 1.791 1.512 -0.347", "H 1.429 -2.224 0.634", "H 0.610 -2.883 -0.667", "H 1.165 -1.007 -3.067", "H -0.014 0.184 -3.014", "H -1.711 -0.051 -0.864", "H -2.151 -0.990 2.373", "H -1.815 2.913 0.607", "H 0.865 0.871 1.525"], "the reactants' complex": ["N 1.993 -0.334 -1.170", "Si 1.363 1.403 -1.193", "N 2.181 2.053 0.167", "N 1.700 2.093 -2.698", "N -0.309 1.308 -0.914", "Si -1.656 1.117 -1.975", "O -2.834 0.371 -1.130", "O -1.174 0.349 -3.335", "O -2.254 2.521 -2.590", "O -1.666 0.560 3.091", "O 0.603 -1.472 1.083", "P -0.847 -2.106 0.808", "O -1.076 -3.143 1.998", "O -1.895 -1.019 0.887", "O -0.751 -2.894 -0.462", "O -1.487 -1.895 4.305", "O 1.061 0.763 2.454", "O 0.197 -1.890 -2.741", "H 3.012 -0.416 -1.268", "H 1.556 -0.896 -1.931", "H 3.177 1.844 0.264", "H 2.039 3.048 0.349", "H 1.130 1.889 -3.517", "H 2.653 2.336 -2.959", "H -0.547 1.179 0.071", "H -2.522 -0.208 -0.374", "H -0.702 -0.514 -3.204", "H -2.640 3.157 -1.971", "H -0.726 0.812 2.976", "H -1.852 0.054 2.262", "H 1.710 -0.822 -0.298", "H 0.667 -0.680 1.691", "H 0.316 -2.605 -3.382", "H -0.709 -1.935 4.883", "H -1.225 -2.706 2.893", "H 1.485 1.275 1.716", "H 1.742 0.665 3.137", "H -0.178 -2.307 -1.914", "H -1.533 -0.954 3.993"], "saddle 1": ["N 1.181 0.409 -2.673", "Si 0.882 2.001 -1.792", "N -0.594 2.491 -2.549", "N 2.168 3.068 -2.032", "N 0.570 1.572 -0.182", "Si 1.514 0.556 0.844", "O 1.434 -1.082 0.712", "O 1.869 1.124 2.365", "O 2.969 0.789 0.009", "O -0.695 -2.806 1.141", "O -1.070 -1.050 -2.109", "P -2.271 -0.619 -1.316", "O -2.597 0.914 -1.588", "O -3.595 -1.371 -1.847", "O -2.265 -0.891 0.168", "O -0.398 -0.812 4.336", "O -0.541 0.395 1.879", "O -1.355 -3.305 3.734", "H 1.298 0.514 -3.688", "H 2.026 -0.063 -2.330", "H -0.626 2.421 -3.569", "H -0.926 3.424 -2.294", "H 3.031 2.962 -1.502", "H 2.331 3.502 -2.938", "H -0.363 1.806 0.150", "H 0.645 -1.608 0.965", "H 2.775 1.458 2.444", "H 3.599 0.057 0.043", "H -1.359 -2.190 0.726", "H -0.597 -3.544 0.521", "H 0.359 -0.233 -2.504", "H -1.842 1.474 -1.974", "H -3.719 -1.311 -2.810", "H 0.544 -0.887 4.554", "H -0.705 -1.744 4.207", "H -1.204 -0.068 1.314", "H -0.515 -0.073 2.750", "H -1.128 -3.230 2.773", "H -0.829 -4.049 4.063"], "intermediate 1": ["N 1.223 0.382 -2.577", "Si 0.878 2.001 -1.762", "N -0.559 2.465 -2.614", "N 2.158 3.080 -1.994", "N 0.470 1.616 -0.165", "Si 1.340 0.550 0.900", "O 1.384 -1.096 0.643", "O 1.845 1.087 2.405", "O 2.814 0.829 0.035", "O -0.763 -2.867 1.099", "O -1.093 -1.037 -2.112", "P -2.260 -0.567 -1.292", "O -2.584 0.957 -1.610", "O -3.610 -1.324 -1.743", "O -2.201 -0.789 0.201", "O -0.384 -0.786 4.228", "O -0.412 0.350 1.824", "O -1.244 -3.324 3.734", "H 1.425 0.453 -3.581", "H 2.032 -0.076 -2.141", "H -0.542 2.340 -3.629", "H -0.889 3.415 -2.429", "H 3.021 2.976 -1.467", "H 2.312 3.523 -2.898", "H -0.472 1.883 0.112", "H 0.633 -1.666 0.904", "H 2.770 1.369 2.402", "H 3.441 0.094 0.064", "H -1.392 -2.196 0.722", "H -0.740 -3.595 0.460", "H 0.387 -0.248 -2.452", "H -1.825 1.497 -2.022", "H -3.777 -1.285 -2.699", "H 0.532 -0.816 4.542", "H -0.659 -1.734 4.133", "H -1.120 -0.064 1.256", "H -0.404 -0.107 2.715", "H -1.084 -3.265 2.758", "H -0.652 -4.024 4.048"], "saddle 2": ["N -1.943 -0.603 2.880", "Si -0.372 -0.203 1.987", "N 0.149 -1.631 1.177", "N 0.756 0.130 3.202", "N -0.790 1.068 0.948", "Si -1.971 1.123 -0.340", "O -1.664 0.402 -1.859", "O -3.398 2.011 -0.222", "O -1.157 2.676 -0.912", "O 1.145 2.562 -1.671", "O 0.098 -1.531 -2.102", "P 1.594 -0.977 -2.143", "O 1.960 -0.703 -0.602", "O 1.652 0.348 -2.866", "O 2.463 -2.076 -2.682", "O -2.665 -0.378 0.243", "O 2.481 -4.391 -1.239", "O 2.628 1.794 0.392", "H -2.662 -0.693 2.138", "H -1.909 -1.477 3.418", "H -0.500 -2.015 0.489", "H 0.499 -2.392 1.762", "H 1.743 -0.068 3.050", "H 0.634 0.911 3.844", "H -0.179 1.879 1.023", "H -1.330 1.015 -2.530", "H -4.143 1.477 0.088", "H -1.694 3.236 -1.491", "H 1.291 1.687 -2.184", "H 1.648 -4.837 -1.450", "H -0.601 -0.820 -1.973", "H 1.330 -1.121 0.079", "H 1.714 2.442 -0.855", "H -3.161 -0.890 -0.409", "H 0.055 2.623 -1.330", "H 2.459 -3.557 -1.773", "H -2.249 0.138 3.525", "H 3.576 1.974 0.305", "H 2.508 0.865 0.086"], "intermediate 2": ["N -1.942 -0.606 2.875", "Si -0.370 -0.188 1.992", "N 0.170 -1.616 1.193", "N 0.751 0.159 3.211", "N -0.794 1.078 0.953", "Si -1.969 1.127 -0.348", "O -1.653 0.394 -1.865", "O -3.429 1.965 -0.228", "O -1.189 2.667 -0.910", "O 1.174 2.547 -1.668", "O 0.111 -1.524 -2.088", "P 1.604 -0.967 -2.124", "O 1.972 -0.700 -0.584", "O 1.657 0.364 -2.842", "O 2.479 -2.054 -2.676", "O -2.634 -0.398 0.236", "O 2.394 -4.408 -1.293", "O 2.619 1.807 0.388", "H -2.655 -0.701 2.125", "H -1.904 -1.482 3.410", "H -0.481 -2.017 0.516", "H 0.532 -2.366 1.785", "H 1.736 -0.063 3.077", "H 0.636 0.959 3.830", "H -0.188 1.893 1.024", "H -1.317 1.012 -2.531", "H -4.153 1.402 0.081", "H -1.736 3.209 -1.496", "H 1.318 1.653 -2.183", "H 1.531 -4.793 -1.506", "H -0.593 -0.813 -1.966", "H 1.336 -1.112 0.099", "H 1.735 2.424 -0.839", "H -3.137 -0.904 -0.415", "H 0.150 2.610 -1.359", "H 2.419 -3.560 -1.803", "H -2.260 0.130 3.519", "H 3.566 1.999 0.311", "H 2.516 0.870 0.099"], "saddle 3": ["N -0.930 -1.785 1.476", "Si -0.567 -0.084 2.068", "N 0.890 0.030 2.906", "N -1.851 0.250 3.113", "N -0.349 0.775 0.558", "Si -1.679 1.222 -0.607", "O -0.707 2.531 -1.277", "O -1.646 0.498 -2.156", "O -2.573 -0.172 -0.019", "O 1.598 1.990 -2.592", "O -0.306 -1.726 -2.083", "P 1.236 -1.436 -1.886", "O 1.411 -0.590 -0.597", "O 1.706 -0.540 -3.094", "O 1.966 -2.733 -1.841", "O -2.847 2.326 -0.107", "O 1.184 -3.592 0.731", "O 3.310 1.453 -0.432", "H -1.383 -2.357 2.199", "H -1.605 -1.680 0.695", "H 1.787 0.104 2.432", "H 0.988 -0.294 3.865", "H -1.781 1.024 3.771", "H -2.816 0.085 2.835", "H 0.242 1.597 0.716", "H -0.665 3.331 -0.734", "H -1.252 1.061 -2.840", "H -3.326 -0.431 -0.567", "H 1.625 0.473 -2.931", "H 1.939 -3.485 1.329", "H -0.884 -0.899 -2.165", "H 0.557 0.027 -0.127", "H 2.270 2.001 -1.874", "H -3.565 1.911 0.392", "H 0.747 2.211 -2.125", "H 1.542 -3.384 -0.163", "H -0.103 -2.333 1.143", "H 3.110 1.958 0.371", "H 2.726 0.665 -0.385"], "intermediate 3": ["N 1.463 0.622 3.107", "Si 0.488 0.988 1.801", "N -0.455 2.356 2.065", "N 1.368 1.400 0.256", "N -0.317 -0.518 1.291", "Si 0.685 -2.297 0.977", "O 0.977 -2.231 2.621", "O -0.823 -2.839 0.483", "O 1.565 -3.735 0.642", "O 0.307 -0.717 -2.508", "O -2.187 2.176 -3.148", "P -1.813 1.998 -1.585", "O -0.429 2.594 -1.470", "O -1.724 0.415 -1.365", "O -2.898 2.517 -0.705", "O -3.277 -1.619 -0.150", "O 1.617 -1.402 -0.104", "O 1.336 1.694 -3.366", "H 1.716 -0.342 3.316", "H 1.932 1.321 3.677", "H -0.933 2.500 2.952", "H -0.898 2.872 1.308", "H 2.144 2.056 0.405", "H 1.752 0.533 -0.157", "H -0.853 -0.328 0.431", "H 1.549 -2.940 2.948", "H -0.814 -3.741 0.128", "H -2.911 -0.836 -0.607", "H 0.786 0.067 -2.871", "H 0.815 -0.979 -1.710", "H -1.034 -0.759 1.985", "H 1.310 -4.523 1.141", "H -0.952 -0.040 -1.852", "H 0.721 1.845 -0.452", "H -2.469 -2.105 0.118", "H 2.369 -1.902 -0.458", "H -3.084 1.875 -3.371", "H 2.234 1.894 -3.062", "H 0.737 2.129 -2.710"], "saddle 4": ["N 1.478 -3.603 1.771", "Si 1.005 -2.055 1.245", "N 0.867 -2.059 -0.487", "N -0.492 -1.552 1.954", "N 2.035 -0.674 1.614", "Si 1.425 1.391 0.645", "O -0.098 1.023 1.168", "O 2.045 0.650 -0.689", "O 2.541 1.889 1.767", "O -1.484 -1.391 -1.474", "O -2.411 1.583 0.079", "P -2.215 2.089 -1.434", "O -1.432 1.019 -2.190", "O -3.542 2.482 -1.980", "O -1.292 3.383 -1.309", "O -3.301 -1.076 0.366", "O 0.955 2.905 -0.008", "O 1.073 1.516 -3.052", "H 2.335 -4.036 1.429", "H 1.272 -3.908 2.720", "H 1.070 -2.948 -0.946", "H 1.417 -1.311 -0.926", "H -1.356 -1.919 1.552", "H -0.565 -1.590 2.973", "H 2.079 -0.469 2.616", "H -0.299 0.103 1.525", "H 1.750 1.015 -1.565", "H 2.620 2.852 1.844", "H -0.567 -1.660 -1.044", "H -2.195 -1.398 -0.751", "H -1.529 1.401 0.532", "H -1.434 -0.394 -1.782", "H 3.004 -0.784 1.305", "H -4.206 -1.232 0.055", "H -3.185 -0.100 0.352", "H -0.418 3.214 -0.839", "H 1.655 3.403 -0.455", "H 1.273 0.893 -3.767", "H 0.124 1.348 -2.816"], "the products' complex": ["N 0.325 -1.048 1.516", "Si 1.736 -0.848 0.357", "N 2.267 -2.473 0.213", "N 1.313 -0.293 -1.173", "N 2.638 0.409 1.111", "Si -0.277 2.927 0.358", "O 0.911 2.582 1.437", "O 0.327 2.594 -1.121", "O -1.670 2.144 0.654", "O -0.700 4.500 0.568", "O -2.944 0.066 -2.189", "P -2.477 -0.945 -1.185", "O -1.410 -1.870 -1.911", "O -3.687 -1.932 -0.776", "O -1.956 -0.433 0.135", "O -1.388 2.061 -3.069", "O -0.187 -3.742 -0.527", "O 0.134 0.950 3.573", "H 0.268 -1.985 1.930", "H -0.580 -0.896 0.992", "H 2.980 -2.664 -0.493", "H 2.500 -2.985 1.066", "H 0.760 -0.880 -1.794", "H 1.088 0.695 -1.303", "H 3.466 0.731 0.605", "H 1.571 1.860 1.236", "H -0.313 2.420 -1.872", "H -1.766 1.177 0.428", "H 2.884 0.290 2.095", "H 0.725 -3.409 -0.324", "H 0.000 5.168 0.540", "H -0.972 -2.587 -1.351", "H -4.148 -2.323 -1.537", "H -0.937 1.738 -3.863", "H -1.953 1.301 -2.760", "H -0.060 -4.540 -1.063", "H 0.312 -0.367 2.308", "H 0.839 0.939 4.238", "H 0.382 1.669 2.952"], "saddle 5": ["N 0.046 -1.082 1.589", "Si 1.645 -0.642 1.318", "N 2.157 0.270 2.684", "N 2.472 -2.021 0.724", "N 1.955 0.585 -0.032", "Si 0.531 1.356 -0.999", "O 0.087 -0.008 -1.770", "O 1.514 2.414 -1.768", "O -0.436 1.866 0.206", "O -1.576 -2.950 -0.467", "O -3.496 1.524 -1.544", "P -3.493 0.250 -0.738", "O -2.756 0.504 0.667", "O -2.493 -0.735 -1.541", "O -4.786 -0.432 -0.440", "O 0.515 2.575 2.541", "O -1.095 2.366 -2.277", "O 0.896 -2.700 -1.613", "H -0.598 -0.461 2.070", "H -0.448 -1.745 0.996", "H 3.093 0.680 2.662", "H 2.014 -0.167 3.596", "H 3.421 -1.906 0.365", "H 2.435 -2.862 1.303", "H 2.566 0.151 -0.738", "H -0.880 -0.215 -1.829", "H 1.095 3.059 -2.357", "H -0.075 2.173 1.096", "H -2.015 -3.792 -0.661", "H -0.685 -2.997 -0.905", "H 2.524 1.356 0.342", "H -1.913 1.017 0.568", "H -2.268 -1.610 -1.095", "H 1.095 1.791 2.737", "H -0.188 2.546 3.209", "H -1.029 2.120 -3.213", "H -2.023 2.088 -2.005", "H 0.700 -1.770 -1.852", "H 1.490 -2.597 -0.832"], "intermediate 4": ["N 1.137 -3.835 2.142", "Si 0.496 -2.431 1.449", "N 0.379 -2.545 -0.254", "N -1.004 -1.965 2.166", "N 1.487 -0.939 1.746", "Si 0.992 0.796 0.911", "O -0.590 0.639 1.388", "O 1.509 0.170 -0.525", "O 2.105 1.493 1.929", "O -2.109 -1.707 -1.325", "O -2.909 1.143 0.169", "P -2.612 1.889 -1.216", "O -1.862 0.777 -2.106", "O -3.913 2.281 -1.829", "O -1.593 2.987 -0.977", "O 2.142 3.304 -1.730", "O 0.570 2.453 0.198", "O 0.715 1.274 -2.912", "H 2.010 -4.246 1.818", "H 0.938 -4.089 3.107", "H 0.494 -3.464 -0.679", "H 0.886 -1.830 -0.781", "H -1.851 -2.367 1.759", "H -1.080 -2.012 3.184", "H 1.535 -0.775 2.760", "H -0.854 -0.254 1.755", "H 1.275 0.617 -1.372", "H 2.154 2.459 1.897", "H -1.264 -2.017 -0.901", "H -2.770 -1.738 -0.615", "H -2.065 0.971 0.673", "H -1.981 -0.184 -1.807", "H 2.463 -1.112 1.478", "H 1.675 2.702 -2.354", "H 1.928 4.203 -2.025", "H -0.352 2.632 -0.253", "H 1.242 2.844 -0.441", "H 0.921 0.744 -3.696", "H -0.244 1.131 -2.726"], "saddle 6": ["N 1.153 -3.848 2.127", "Si 0.503 -2.436 1.454", "N 0.378 -2.544 -0.251", "N -1.003 -1.996 2.176", "N 1.470 -0.939 1.755", "Si 0.957 0.826 0.888", "O -0.625 0.608 1.369", "O 1.522 0.155 -0.519", "O 2.056 1.492 1.953", "O -2.090 -1.673 -1.303", "O -2.900 1.189 0.193", "P -2.584 1.901 -1.192", "O -1.855 0.786 -2.072", "O -3.843 2.385 -1.814", "O -1.524 2.989 -0.947", "O 2.165 3.312 -1.773", "O 0.529 2.409 0.177", "O 0.733 1.259 -2.932", "H 2.031 -4.246 1.796", "H 0.971 -4.104 3.096", "H 0.495 -3.461 -0.680", "H 0.892 -1.827 -0.771", "H -1.843 -2.419 1.779", "H -1.071 -2.035 3.195", "H 1.505 -0.763 2.766", "H -0.867 -0.287 1.744", "H 1.302 0.598 -1.369", "H 2.103 2.459 1.920", "H -1.246 -1.997 -0.885", "H -2.754 -1.721 -0.598", "H -2.056 0.975 0.697", "H -1.965 -0.181 -1.764", "H 2.450 -1.093 1.493", "H 1.689 2.695 -2.373", "H 1.923 4.201 -2.074", "H -0.519 2.669 -0.371", "H 1.214 2.805 -0.424", "H 0.927 0.733 -3.722", "H -0.224 1.125 -2.742"]}, "run_times": ["search by a learned potential (OrbMol-v2) plus a model of solvation (39 atoms): 1,225 s on 32 vCPUs (AMD EPYC).", "convergence of saddles, with the descents to their ends, by B3LYP-D4 in C-PCM water, in PySCF, 8 runs (39 atoms): 1,112 to 2,162 s each on 16 vCPUs (AMD EPYC, Intel Xeon).", "relaxation of the lowest candidates by B3LYP-D4 in C-PCM water, in PySCF, 7 runs (39 atoms): 897 to 1,770 s each on 16 vCPUs (AMD EPYC, Intel Xeon).", "vibrations by B3LYP-D4 in C-PCM water, in PySCF, 24 runs (39 atoms): 841 to 1,748 s each on 32 vCPUs (AMD EPYC, Intel Xeon).", "def2-TZVPD single points in PySCF, in four functionals in SMD water, and in ωB97M-V also in C-PCM and a vacuum, 15 runs (39 atoms): 852 to 1,237 s each on 16 vCPUs (AMD EPYC, Intel Xeon).", "search by a learned potential (OrbMol-v2) plus a model of solvation, 3 runs (13 to 20 atoms): 160 to 636 s each on 16 vCPUs (AMD EPYC, Intel Xeon).", "relaxation of the lowest candidates by B3LYP-D4 in C-PCM water, in PySCF, 2 runs (19 to 20 atoms): 182 to 229 s each on 8 vCPUs (AMD EPYC, Intel Xeon).", "vibrations by B3LYP-D4 in C-PCM water, in PySCF, 2 runs (19 to 20 atoms): 311 to 343 s each on 16 vCPUs (AMD EPYC).", "search by a learned potential (OrbMol-v2) plus a model of solvation, 2 runs (3 to 9 atoms): 10 to 208 s each on 4 vCPUs (AMD EPYC).", "relaxation of the lowest candidates by B3LYP-D4 in C-PCM water, in PySCF, 3 runs (3 to 13 atoms): 17 to 85 s each on 4 vCPUs (AMD EPYC).", "vibrations by B3LYP-D4 in C-PCM water, in PySCF, 3 runs (3 to 13 atoms): 7 to 189 s each on 4 vCPUs (AMD EPYC).", "def2-TZVPD single points in PySCF, in four functionals in SMD water, and in ωB97M-V also in C-PCM and a vacuum, 5 runs (3 to 20 atoms): 18 to 464 s each on 4 vCPUs (AMD EPYC, Intel Xeon)."]}